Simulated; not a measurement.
{"formula": "Bi25GaO39", "space_group": "P1", "property": "spin–orbit splittings at the band edges", "method": {"name": "r²SCAN with spin–orbit coupling", "program": "dft", "known_error": "In our tests on 11 semiconductors with no atom heavier than tellurium, r²SCAN's split-off energies were typically 5% under the measured ones (in Carrier and Wei, arXiv:cond-mat/0403409), while its gaps are usually too narrow, and its spin splittings have had only one test against measurement (Sakano et al., arXiv:1205.3005)."}, "notes": ["The bands, and so the gap, were made self-consistent with spin–orbit coupling, with no atom moved.", "But for a few atoms, the crystal's cell is nearly 2 copies of a smaller one. The smaller cell's bands and phonon branches are folded into this one's zone, so a gap may be direct, or a state or mode lie at Γ, only by that folding.", "Coordinates of k are in the reciprocal axes of the conventional cell.", "The remaining notes are on the crystal's structure and ground state.", "With spin–orbit coupling a gap in r²SCAN is usually too narrow, so it needn't be nearer the real one than the gap without."], "caution": "The crystal's structure or ground state is in some doubt; see the notes after the results.", "values": {"r²SCAN_gap_without_the_coupling_eV": 2.77, "r²SCAN_gap_with_the_coupling_eV": 2.5, "valence_top_at": "Γ", "conduction_bottom_at": "near k = (0.38, 0.36, 0.02)", "valence_spin_splitting_meV": 0, "valence_spin_splitting_coefficient_α_eV_Å": 0.08, "conduction_spin_splitting_meV": 140, "conduction_spin_splitting_coefficient_α_eV_Å": 0.6}, "structure": {"cell": {"a": 8.879, "b": 8.917, "c": 14.404, "alpha": 90.49, "beta": 90.35, "gamma": 109.78}, "sites": [["Bi", "1a", 0, 0, 0], ["Bi", "1a", -0.0093, 0.3274, 0.5182], ["Bi", "1a", 0.0312, 0.6745, 0.6737], ["Bi", "1a", 0.094, 0.6238, 0.9245], ["Bi", "1a", 0.1637, 0.8296, 0.1884], ["Bi", "1a", 0.2048, 0.1954, 0.3286], ["Bi", "1a", 0.2458, 0.0747, 0.5759], ["Bi", "1a", 0.2575, 0.734, 0.435], ["Bi", "1a", 0.2844, 0.4213, 0.7579], ["Bi", "1a", 0.3459, 0.0473, 0.8391], ["Bi", "1a", 0.3502, 0.3806, 0.0089], ["Bi", "1a", 0.4443, 0.594, 0.237], ["Bi", "1a", 0.4908, 0.8289, 0.6709], ["Bi", "1a", 0.4948, 0.4823, 0.5016], ["Bi", "1a", 0.5032, 0.8379, 0.0175], ["Bi", "1a", 0.5411, 0.1866, 0.167], ["Bi", "1a", 0.593, 0.1214, 0.4161], ["Bi", "1a", 0.6543, 0.3284, 0.6891], ["Bi", "1a", 0.7102, 0.6765, 0.8521], ["Bi", "1a", 0.7547, 0.257, 0.9379], ["Bi", "1a", 0.7982, 0.9295, 0.247], ["Bi", "1a", 0.8206, 0.867, 0.5095], ["Bi", "1a", 0.8438, 0.5477, 0.3373], ["Bi", "1a", 0.9154, 0.0828, 0.7451], ["Bi", "1a", 0.9961, 0.3606, 0.1574], ["Ga", "1a", 0.7668, 0.6047, 0.0902], ["O", "1a", 0.0086, 0.1058, 0.2107], ["O", "1a", 0.0166, 0.6088, 0.4567], ["O", "1a", 0.09, 0.3192, 0.0326], ["O", "1a", 0.1558, 1.0021, 0.7067], ["O", "1a", 0.1846, 0.6669, 0.7815], ["O", "1a", 0.1971, 0.1494, 0.9042], ["O", "1a", 0.211, 0.6635, 0.2725], ["O", "1a", 0.2583, 0.7239, 0.5929], ["O", "1a", 0.2652, 0.8326, 0.9738], ["O", "1a", 0.274, 0.3154, 0.5927], ["O", "1a", 0.2945, 0.357, 0.2209], ["O", "1a", 0.3094, 0.035, 0.2794], ["O", "1a", 0.3195, 0.5284, 0.4202], ["O", "1a", 0.3334, 0.5278, 0.9015], ["O", "1a", 0.3853, 0.6059, 0.0924], ["O", "1a", 0.4484, 0.2858, 0.4044], ["O", "1a", 0.4572, 0.2952, 0.7886], ["O", "1a", 0.4773, 0.9274, 0.148], ["O", "1a", 0.4813, 0.0995, 0.604], ["O", "1a", 0.4893, 0.5909, 0.7082], ["O", "1a", 0.52, 0.1123, 0.9623], ["O", "1a", 0.5749, 0.8025, 0.537], ["O", "1a", 0.652, 0.5077, 0.1947], ["O", "1a", 0.6656, 0.5053, 0.9823], ["O", "1a", 0.6897, 0.6434, 0.404], ["O", "1a", 0.688, 0.1842, 0.2799], ["O", "1a", 0.7022, 0.1613, 0.7723], ["O", "1a", 0.7578, 0.3299, 0.4711], ["O", "1a", 0.7689, 0.2241, 0.0926], ["O", "1a", 0.7829, 0.819, 0.0941], ["O", "1a", 0.7695, 0.8501, 0.7222], ["O", "1a", 0.8127, 0.5292, 0.7844], ["O", "1a", 0.8247, 0.0418, 0.919], ["O", "1a", 0.8202, 0.0214, 0.4028], ["O", "1a", 0.8837, 0.0989, 0.5922], ["O", "1a", 0.9582, 0.7959, 0.2854], ["O", "1a", 0.9575, 0.7942, 0.9038], ["O", "1a", 0.9662, 0.4203, 0.6475], ["O", "1a", 0.972, 0.5912, 0.0987]], "relaxed_in": "r²SCAN", "starting_structure": "a calculated one from the Materials Project"}, "ground_state": {"method": "r²SCAN", "program": "dft", "energy_above_hull_meV_per_atom": 3, "magnetic_order": "none"}, "notes_on_the_results": {"notes": ["Without the coupling, neither edge is a threefold level that lies clear of the other bands, so no split-off energy is given.", "Spins at the valence edge: the band's two branches lie within 1 meV of each other. Near Γ they part by 2αk, with a linear coefficient α of 0.08 eV Å roughly along [1 3 0], 0.05 roughly along [1 0 0], and under 0.05 at right angles to both. The spins mix Rashba's pattern with Dresselhaus's. Their component along any one axis makes up at most 66% of their squared length, with each direction of k weighted by its splitting squared. Rashba's pattern makes up 79% of the spins' squared length, with the same weights.", "Spins at the conduction edge: the band's two branches lie 145 meV apart. The edge lies 0.160 Å⁻¹ from the zone-boundary point k = (0.5, −0.5, 0), where time reversal makes them meet, and 57 meV lower than the band there. Near that point they part by 2αk, with a linear coefficient α of 0.60 eV Å roughly along [2 3 −1], 0.33 roughly along [1 −3 −2], and 0.10 at right angles to both. The spins turn the opposite way to k as k goes round the point, in Dresselhaus's pattern. Their component along any one axis makes up at most 63% of their squared length, with each direction of k weighted by its splitting squared. Rashba's pattern makes up 1% of the spins' squared length, with the same weights.", "The remaining notes are on the crystal's structure and ground state.", "The ground state's band edges weren't searched for again with spin–orbit coupling, so its gap with that may be too wide.", "Without spin–orbit coupling, a wide gap in r²SCAN of an oxide of Bi is typically within about 10% of the measured edge of absorption."]}, "run_times": {"this_property": ["r²SCAN+SOC single point with band energies (65 atoms, 12 k-points, with a search for the band edges over many further k-points): 17 min on 16 vCPUs (AMD EPYC)."]}}